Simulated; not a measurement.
{"formula": "MgAuZn", "space_group": "Cmcm", "property": "Bader charges", "method": {"name": "r²SCAN, with Bader's analysis of the density", "program": "our DFT code", "known_error": "In our tests on over 100 crystals, our DFT code's and VASP's mean charges of an element differed by 0.01 e in the median, and by about 0.3 e at most, in perchlorates, where our DFT code's match a calculation with all the electrons."}, "notes": ["A Bader charge is not an oxidation state: in a salt it's usually smaller, and in an alloy it also counts how the atoms share the space.", "Our own script averages the atoms' charges, and gives any maximum of the density on a bond between two like atoms of a non-metal or metalloid to those atoms.", "Electrons between the atoms, as in an electride, count as an atom's unless the density has a maximum there.", "The values leave out spin–orbit coupling."], "caution": "The crystal's structure or ground state is in some doubt; see the notes after the results.", "structure": {"cell": {"a": 4.246, "b": 9.502, "c": 5.208}, "sites": [["Mg", "4c", 0, 0.2891, 0.25], ["Au", "4c", 0, 0.5953, 0.25], ["Zn", "4a", 0, 0, 0]], "relaxed_in": "r²SCAN", "starting_structure": "a calculated one from the Alexandria database"}, "values": {"mean_charges_e": {"Mg": 1.6, "Au": -1.75, "Zn": 0.15}, "mean_basin_volumes_Å3": {"Mg": 6.4, "Au": 30.5, "Zn": 15.6}}, "ground_state": {"method": "r²SCAN", "program": "our DFT code", "energy_above_hull_meV_per_atom": 0, "magnetic_order": "none"}, "notes_on_the_results": {"notes": ["The remaining notes are on the crystal's structure and ground state.", "Learned potentials relaxed some other structures of this formula and put them higher, and DFT didn't calculate them, so one may still be lower."]}, "run_times": {"this_property": ["Our DFT code, r²SCAN single point with Bader charges (6 atoms, 960 k-points): 29 s on 4 vCPUs (AMD EPYC)."]}}